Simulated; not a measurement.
{"material": "HfO2 with Mg on 3.12% of the cation sites and compensating vacancies on 1.56% of the O sites, as a (001) film at -1% biaxial strain", "series": ["Fluorite oxides with 1 Mg on cation sites and 1 anion vacancy, in a cell of 32 formula units, as a (001) film at -1% strain: the host changes", "HfO2 with 1 X on cation sites and 1 anion vacancy, in a cell of 32 formula units, as a (001) film at -1% strain: the element X changes", "HfO2 with 1 Mg on cation sites and 1 anion vacancy, in a cell of 32 formula units, as a (001) film: the strain changes"], "method": "Plane-wave PAW DFT in our DFT code, with static nuclei, in a neutral periodic cell of 32 formula units, Hf31MgO63. Structures were searched with the learned potential PET-MAD, which also proposed the steps, and relaxed on r²SCAN+rVV10's forces at the k-point (¼, ¼, ¼). Values in r²SCAN, PBEsol and LDA are each relaxed again in that functional, on its own lattice, and HSE06's are single points on the r²SCAN+rVV10 structures. Energies, gaps and charges are taken on four k-points that include Γ, after a search for lower electronic states, which also tries spin in the main method, and in the others if the gap is narrow. A gap is between the last filled and the first empty level there, a defect's included. The smooth cutoff is centred at 570 eV, or 510 eV in HSE06. The film is a bulk cell with no surfaces, whose plane is held at this strain from the same composition's stress-free polar phase (positive is tensile). It can stretch and shear out of that plane. The polar phase's long axis is a, its polar and spacer layers alternate along b, and its polar axis is c. Space groups are those of the pure oxides. The starting state was tested for a plateau by relaxing its atoms further, towards 0.001 eV/Å, and then its cell if they moved, and any fall of over 0.5 meV per formula unit was kept. The reversed states and any minimum on a route weren't tested so. The cations are in one fixed quasi-random arrangement. Coordinations are Hoppe's effective ones, with their weighted bond lengths. The dopants' and vacancies' sites aren't searched again in the reversed state, so it can differ in energy. Uniform reversal is a climbing elastic band on which the rows of anions along c are held in step, as is the ions' net shift along a and b. The atoms are otherwise free. A barrier is its top over the starting state. That top wasn't tested for a second unstable direction, so a lower way may lie beside it. The polarisation is half the charge that a reversal moves along c, by Berry phases. Those phases, and the images' and the reversed state's energies, are at (¼, ¼, ¼). The steepest slope is the field along c at which the band's own path would run downhill throughout. Nothing is relaxed in a field, so it only estimates the intrinsic coercive field. Real films switch by nuclei and moving walls, at lower fields. The free path holds no atoms, and its barrier depends on the cell's size. It was searched with PET-MAD, on which its way between the saddles rests. The other methods have only the saddle that is highest in the main one.", "known_errors": ["The checks against measurements give mean differences, for r²SCAN+rVV10 unless another method is named. Our marks were set beforehand. A value's is in brackets, and changes between compositions or stresses have to be within 50% of their size, with 80% going the right way.", "The polarisation by the tetragonal route, against spontaneous ones inferred from Y-doped HfO2 films: 12% off on 3 values (mark 20%). This met our marks.", "That polarisation, against √3 times the remanent one of (111) HfO2 films with Ce, Y or Zr: 2.1 times as large on 5 values (mark 20%); the changes are 46% off; 2 of 2 go the right way. This missed our marks. A remanent value counts only the part of a film that is polar and switches.", "The steepest slope of a uniform reversal's energy against its polarisation, on the route where it's least, against the coercive fields along c of (111) HfO2 films with Ce, Y or Zr: 7.7 times as large on 5 values (mark 50%). This missed our marks. Films switch by nuclei and moving walls.", "Barriers have no measured values. Other dopants weren't checked, nor the effects of vacancies or strain.", "VASP's r²SCAN+rVV10 differs by 4% on 22 barriers (of 74 meV per formula unit on average).", "In undoped crystals, on 24 barriers (of 106 meV per formula unit on average), the differences from the RPA are 5% for r²SCAN+rVV10, 7% for r²SCAN, 5% for PBEsol, 9% for LDA and 12% for HSE06.", "The free path is searched twice, the second time harder, and the lower sound one is kept. ", "Our DFT code warns that the Berry phases' mesh is coarse, but 2×2×4 k-points changed 15 polarisations by 0.3% at most.", "Another quasi-random arrangement of the dopants changed 48 uniform barriers by 11% on average, and 37 meV per formula unit at most."], "doubts": ["Some of these results are doubtful; see the notes after them."], "starting_state": {"r²SCAN+rVV10": {"a_b_c_A": [5.171, 4.965, 5.087], "angles_deg": [89.9, 90.1, 90.0], "volume_per_cation_site_A3": 32.65, "by_element": {"Mg": {"coordination": 5.7, "bond_A": 2.1, "bader_charge_e": 1.77}, "Hf": {"coordination": 6.7, "bond_A": 2.12, "bader_charge_e": 2.73}, "O": {"coordination": 3.4, "bond_A": 2.119, "bader_charge_e": -1.37}}, "mean_anion_shifts_from_fluorite_A": {"tetragonal_along_a": 0.333, "polar_along_c": 0.282, "antipolar_along_c": 0.283}, "mean_stress_in_the_plane_GPa": -4.9}, "gap_eV": {"r²SCAN+rVV10": 4.21, "HSE06": 5.38}}, "uniform_reversal": {"by the tetragonal structure": {"motion": "The threefold oxygens go back through their fluorite sites, and the same layers end polar.", "barrier_meV_per_formula_unit": {"r²SCAN+rVV10": 72.5, "r²SCAN": 73.4, "PBEsol": 67.1, "LDA": 63.7, "HSE06": 66.9}, "polarisation_uC_per_cm2": {"r²SCAN+rVV10": 53.1, "r²SCAN": 51.6, "PBEsol": 53.4, "LDA": 55.3}, "steepest_slope_as_a_field_there_and_back_MV_per_cm": {"r²SCAN+rVV10": [16.8, 14.8], "r²SCAN": [16.6, 14.2], "PBEsol": [16.0, 13.7], "LDA": [15.8, 13.9]}, "reversed_state's_energy_meV_per_formula_unit": {"r²SCAN+rVV10": 10.5, "r²SCAN": 10.3, "PBEsol": 9.5, "LDA": 9.9}, "r²SCAN+rVV10": {"band": "It began as a straight one by the undistorted tetragonal structure, since a band by way of the relaxed tetragonal minimum was higher.", "anions'_mean_travel_against_the_cations_A": 0.555, "effective_charge_of_an_anion_over_that_travel_e": -1.98, "images": {"charge_switched_uC_per_cm2": [0.0, 6.4, 13.0, 20.3, 28.0, 35.1, 50.1, 63.5, 71.0, 84.0, 93.0, 100.0, 106.2], "energy_meV_per_formula_unit": [0.0, 8.5, 29.4, 52.9, 67.9, 71.5, 66.8, 70.2, 72.4, 61.8, 39.2, 19.0, 10.5], "largest_force_left_eV_per_A": 0.03}}, "top": {"r²SCAN+rVV10": {"a_b_c_A": [5.171, 4.965, 5.078], "angles_deg": [90.1, 90.0, 90.0], "volume_per_cation_site_A3": 32.59, "by_element": {"Mg": {"coordination": 5.6, "bond_A": 2.104, "bader_charge_e": 1.77}, "Hf": {"coordination": 6.5, "bond_A": 2.122, "bader_charge_e": 2.73}, "O": {"coordination": 3.3, "bond_A": 2.121, "bader_charge_e": -1.37}}, "mean_anion_shifts_from_fluorite_A": {"tetragonal_along_a": 0.265, "polar_along_c": -0.082, "antipolar_along_c": -0.068}, "mean_stress_in_the_plane_GPa": -4.9}, "gap_eV": {"r²SCAN+rVV10": 4.76, "HSE06": 5.91}}}, "with the layers changing roles": {"motion": "The spacer layers turn polar as the polar ones turn into spacers. Halfway is the Pbcn structure, or the tetragonal one where the antipolar shift vanishes.", "barrier_meV_per_formula_unit": {"r²SCAN+rVV10": 79.9, "r²SCAN": 78.1, "PBEsol": 74.0, "LDA": 73.6, "HSE06": 73.4}, "polarisation_uC_per_cm2": {"r²SCAN+rVV10": 54.1, "r²SCAN": 52.4, "PBEsol": 54.2, "LDA": 56.2}, "steepest_slope_as_a_field_there_and_back_MV_per_cm": {"r²SCAN+rVV10": [16.6, 14.7], "r²SCAN": [16.3, 13.8], "PBEsol": [15.9, 13.7], "LDA": [15.5, 13.6]}, "reversed_state's_energy_meV_per_formula_unit": {"r²SCAN+rVV10": 21.0, "r²SCAN": 20.8, "PBEsol": 21.6, "LDA": 23.6}, "antipolar_shift_near_halfway_A": {"r²SCAN+rVV10": 0.01, "r²SCAN": 0.0, "PBEsol": 0.0, "LDA": 0.01}, "r²SCAN+rVV10": {"anions'_mean_travel_against_the_cations_A": 0.564, "effective_charge_of_an_anion_over_that_travel_e": -1.99, "images": {"charge_switched_uC_per_cm2": [0.0, 7.9, 15.9, 24.9, 35.8, 43.8, 54.6, 63.1, 71.0, 76.1, 89.6, 99.3, 108.2], "energy_meV_per_formula_unit": [0.0, 12.5, 38.8, 63.0, 71.8, 69.5, 68.1, 73.1, 78.4, 79.8, 62.9, 34.8, 21.0], "largest_force_left_eV_per_A": 0.04}}, "top": {"r²SCAN+rVV10": {"a_b_c_A": [5.171, 4.965, 5.088], "angles_deg": [90.4, 88.8, 90.0], "volume_per_cation_site_A3": 32.65, "by_element": {"Mg": {"coordination": 5.2, "bond_A": 2.081, "bader_charge_e": 1.77}, "Hf": {"coordination": 6.4, "bond_A": 2.115, "bader_charge_e": 2.73}, "O": {"coordination": 3.3, "bond_A": 2.115, "bader_charge_e": -1.37}}, "mean_anion_shifts_from_fluorite_A": {"tetragonal_along_a": 0.278, "polar_along_c": -0.107, "antipolar_along_c": 0.092}, "mean_stress_in_the_plane_GPa": -5.8}, "gap_eV": {"r²SCAN+rVV10": 4.61, "HSE06": 5.76}}}, "across the cation planes": {"motion": "The threefold oxygens go on through a plane of cations, by the Pbcm structure. That moves charge the opposite way to the other two routes.", "barrier_meV_per_formula_unit": {"r²SCAN+rVV10": 160.1, "r²SCAN": 169.3, "PBEsol": 156.2, "LDA": 152.8, "HSE06": 183.2}, "polarisation_uC_per_cm2": {"r²SCAN+rVV10": 66.2, "r²SCAN": 67.1, "PBEsol": 66.0, "LDA": 66.2}, "steepest_slope_as_a_field_there_and_back_MV_per_cm": {"r²SCAN+rVV10": [17.6, 17.5], "r²SCAN": [18.2, 18.1], "PBEsol": [19.6, 19.7], "LDA": [20.3, 20.4]}, "reversed_state's_energy_meV_per_formula_unit": {"r²SCAN+rVV10": -0.1, "r²SCAN": -0.1, "PBEsol": -0.1, "LDA": -0.1}, "r²SCAN+rVV10": {"anions'_mean_travel_against_the_cations_A": 0.689, "effective_charge_of_an_anion_over_that_travel_e": -1.99, "images": {"charge_switched_uC_per_cm2": [0.0, 7.6, 17.8, 31.4, 47.9, 66.2, 84.5, 101.0, 114.6, 124.8, 132.4], "energy_meV_per_formula_unit": [0.0, 9.9, 41.1, 89.6, 138.3, 159.9, 138.0, 89.0, 40.4, 9.7, -0.1], "largest_force_left_eV_per_A": 0.04}}, "top": {"r²SCAN+rVV10": {"a_b_c_A": [5.171, 4.965, 5.012], "volume_per_cation_site_A3": 32.17, "by_element": {"Mg": {"coordination": 5.0, "bond_A": 2.012, "bader_charge_e": 1.76}, "Hf": {"coordination": 6.0, "bond_A": 2.099, "bader_charge_e": 2.71}, "O": {"coordination": 3.1, "bond_A": 2.086, "bader_charge_e": -1.36}}, "mean_anion_shifts_from_fluorite_A": {"tetragonal_along_a": 0.35, "polar_along_c": 0.617, "antipolar_along_c": 0.617}, "mean_stress_in_the_plane_GPa": -4.2}, "gap_eV": {"r²SCAN+rVV10": 4.01, "HSE06": 5.1}}}}, "easiest_uniform_route": {"r²SCAN+rVV10": "by the tetragonal structure", "r²SCAN": "by the tetragonal structure", "PBEsol": "by the tetragonal structure", "LDA": "by the tetragonal structure", "HSE06": "by the tetragonal structure"}, "lowest_free_path_found": {"search": "PET-MAD relaxed 14 paths, towards 3 reversed states. The one that was kept, by its r²SCAN+rVV10 top, began as the route across the cation planes, taken by single rows of oxygen. It has 6 high summits in PET-MAD, of which r²SCAN+rVV10 refined 1.", "barrier_meV_per_formula_unit": {"r²SCAN+rVV10": 32.3, "r²SCAN": 32.0, "PBEsol": 29.9, "LDA": 32.7, "HSE06": 34.1}, "PET-MAD": {"deepest_well_on_the_way_under_both_polar_states_meV_per_formula_unit": 50}, "r²SCAN+rVV10": {"barrier_eV_per_cell": 1.03, "barrier_over_the_lowest_uniform_one": 0.45, "rows_of_oxygen_at_the_top": {"under a fifth of the way": 0, "on their way": 3, "over four fifths of the way": 5}}, "top": {"r²SCAN+rVV10": {"a_b_c_A": [5.171, 4.965, 5.103], "angles_deg": [92.7, 89.9, 90.0], "volume_per_cation_site_A3": 32.72, "by_element": {"Mg": {"coordination": 5.9, "bond_A": 2.107, "bader_charge_e": 1.77}, "Hf": {"coordination": 6.6, "bond_A": 2.116, "bader_charge_e": 2.72}, "O": {"coordination": 3.4, "bond_A": 2.113, "bader_charge_e": -1.37}}, "mean_anion_shifts_from_fluorite_A": {"tetragonal_along_a": 0.293, "polar_along_c": 0.862, "antipolar_along_c": 0.857}, "mean_stress_in_the_plane_GPa": -4.5}, "gap_eV": {"r²SCAN+rVV10": 4.47, "HSE06": 5.65}}}, "changes": {"from": "HfO2 with Mg on 3.12% of the cation sites and compensating vacancies on 1.56% of the O sites, as a (001) film at 0% biaxial strain", "the barrier to uniform reversal by the tetragonal structure, in meV per formula unit": {"r²SCAN+rVV10": 1.9, "r²SCAN": 3.3, "PBEsol": -0.5, "LDA": -3.3, "HSE06": 2.0, "methods_agree_on_the_sign": "no"}, "the barrier to uniform reversal with the layers changing roles, in meV per formula unit": "Not compared, as the two cases' bands pass by different structures halfway.", "the barrier to uniform reversal across the cation planes, in meV per formula unit": {"r²SCAN+rVV10": -2.0, "r²SCAN": -4.4, "PBEsol": -7.3, "LDA": -8.3, "HSE06": -5.5, "methods_agree_on_the_sign": "too close to tell"}, "the barrier on the lowest free path found, in meV per formula unit": {"r²SCAN+rVV10": -1.2, "r²SCAN": -1.4, "PBEsol": -0.9, "LDA": -0.5, "HSE06": -1.3, "methods_agree_on_the_sign": "too close to tell", "note": "The other case's record lists a doubt on this."}, "the polarisation that reverses by the tetragonal structure, in μC/cm²": {"r²SCAN+rVV10": 2.9, "r²SCAN": 3.2, "PBEsol": 2.8, "LDA": 2.5, "methods_agree_on_the_sign": "yes"}, "the polarisation that reverses across the cation planes, in μC/cm²": {"r²SCAN+rVV10": -0.6, "r²SCAN": -0.9, "PBEsol": -0.5, "LDA": -0.1, "methods_agree_on_the_sign": "too close to tell"}}, "r²SCAN+rVV10_structure_at_the_top_by_the_tetragonal_structure": {"cell_A": [[10.341, 0.0, 0.0], [0.0, 9.93, 0.0], [0.007, -0.026, 10.156]], "fractional_positions": {"Mg": "0.0008 0.0162 0.0393", "Hf": "0.9965 0.0026 0.5240; 0.0031 0.2448 0.2704; 0.0083 0.2393 0.7798; 0.9922 0.5052 0.0264; 0.9956 0.4927 0.5153; 0.0077 0.7551 0.2690; 0.0178 0.7328 0.7599; 0.2501 0.0006 0.2687; 0.2540 0.0045 0.7806; 0.2428 0.2463 0.0244; 0.2411 0.2498 0.5259; 0.2499 0.5038 0.2737; 0.2605 0.5042 0.7804; 0.2409 0.7532 0.0248; 0.2479 0.7539 0.5230; 0.4955 0.0049 0.0265; 0.4889 0.0077 0.5243; 0.5001 0.2487 0.2745; 0.5074 0.2532 0.7748; 0.4929 0.5051 0.0293; 0.4915 0.5030 0.5219; 0.5034 0.7490 0.2770; 0.5132 0.7492 0.7742; 0.7563 0.9995 0.2662; 0.7453 0.0114 0.7631; 0.7474 0.2410 0.0230; 0.7446 0.2516 0.5170; 0.7523 0.5011 0.2749; 0.7590 0.5047 0.7719; 0.7416 0.7440 0.0311; 0.7513 0.7523 0.5231", "O": "0.1463 0.1307 0.1550; 0.0986 0.1225 0.3991; 0.1452 0.1143 0.6473; 0.1087 0.1143 0.9007; 0.0910 0.3723 0.1356; 0.1488 0.3723 0.3883; 0.0869 0.3580 0.6321; 0.1620 0.3591 0.8785; 0.1422 0.6239 0.1448; 0.1004 0.6233 0.3946; 0.1511 0.6185 0.6477; 0.1092 0.6097 0.8952; 0.1034 0.8761 0.1416; 0.1535 0.8714 0.3881; 0.0965 0.8623 0.6290; 0.1459 0.8595 0.8790; 0.3940 0.1316 0.1467; 0.3479 0.1303 0.3970; 0.3936 0.1383 0.6477; 0.3571 0.1350 0.8985; 0.3408 0.3872 0.1331; 0.3991 0.3842 0.3840; 0.3390 0.3909 0.6316; 0.4113 0.3919 0.8823; 0.3921 0.6335 0.1494; 0.3508 0.6308 0.3965; 0.4022 0.6372 0.6470; 0.3577 0.6385 0.8987; 0.3485 0.8859 0.1318; 0.4028 0.8830 0.3865; 0.3438 0.8903 0.6341; 0.4110 0.8892 0.8809; 0.6430 0.1153 0.1457; 0.5990 0.1208 0.3960; 0.6413 0.1303 0.6446; 0.6038 0.1184 0.8956; 0.5900 0.3595 0.1293; 0.6476 0.3687 0.3833; 0.5916 0.3755 0.6358; 0.6654 0.3607 0.8782; 0.6402 0.6147 0.1491; 0.6017 0.6218 0.3988; 0.6530 0.6294 0.6496; 0.6081 0.6169 0.8986; 0.5959 0.8635 0.1339; 0.6568 0.8660 0.3830; 0.5994 0.8787 0.6369; 0.6749 0.8652 0.8836; 0.8889 0.1378 0.1499; 0.8495 0.1227 0.3986; 0.8928 0.1294 0.6455; 0.8571 0.1142 0.8952; 0.8382 0.3907 0.1272; 0.8964 0.3757 0.3827; 0.8385 0.3855 0.6296; 0.9112 0.3881 0.8809; 0.8919 0.6332 0.1492; 0.8499 0.6245 0.3992; 0.9025 0.6223 0.6422; 0.8631 0.6540 0.8918; 0.8503 0.8852 0.1230; 0.9020 0.8768 0.3912; 0.8549 0.8733 0.6597"}}, "notes_on_the_results": {"doubts": ["In PET-MAD the free path passes through a structure 50 meV per formula unit below both polar states. The barrier that is given counts from the start, and the climb out of that structure is larger."]}, "run_times": ["tighter r²SCAN+rVV10 relaxations of the phases in our DFT code, 7 runs (95 atoms): 46 to 122 s each on 8 vCPUs (AMD EPYC, Intel Xeon).", "one route's r²SCAN+rVV10 relaxations and elastic bands in our DFT code, with starts and steps from PET-MAD, 4 runs (95 atoms): 609 to 2,764 s each on 8 vCPUs (AMD EPYC, Intel Xeon).", "a search for paths with PET-MAD, and its r²SCAN+rVV10 saddles in our DFT code, 2 runs (95 atoms): 1,488 to 1,681 s each on 16 vCPUs (AMD EPYC).", "r²SCAN+rVV10 single points in our DFT code, with a search for lower electronic states and Bader charges (95 atoms): 6,253 s on 8 vCPUs (Intel Xeon).", "the phases, bands and saddle relaxed again in r²SCAN, in our DFT code, with steps from PET-MAD (95 atoms): 5,787 s on 8 vCPUs (Intel Xeon).", "tighter r²SCAN relaxations of the phases in our DFT code (95 atoms): 385 s on 8 vCPUs (AMD EPYC).", "r²SCAN single points in our DFT code, with a search for lower electronic states (95 atoms): 1,128 s on 8 vCPUs (AMD EPYC).", "the phases, bands and saddle relaxed again in PBEsol, in our DFT code, with steps from PET-MAD (95 atoms): 4,654 s on 8 vCPUs (Intel Xeon).", "tighter PBEsol relaxations of the phases in our DFT code (95 atoms): 360 s on 8 vCPUs (AMD EPYC).", "PBEsol single points in our DFT code, with a search for lower electronic states (95 atoms): 228 s on 8 vCPUs (AMD EPYC).", "the phases, bands and saddle relaxed again in LDA, in our DFT code, with steps from PET-MAD (95 atoms): 3,011 s on 8 vCPUs (Intel Xeon).", "tighter LDA relaxations of the phases in our DFT code (95 atoms): 196 s on 8 vCPUs (AMD EPYC).", "LDA single points in our DFT code, with a search for lower electronic states (95 atoms): 215 s on 8 vCPUs (AMD EPYC).", "HSE06 single points in our DFT code, with a search for lower electronic states (95 atoms): 3,322 s on 16 vCPUs (AMD EPYC).", "r²SCAN+rVV10 single points in our DFT code, with a search for lower electronic states and Berry phases (95 atoms): 3,564 s on 8 vCPUs (Intel Xeon).", "r²SCAN single points in our DFT code, with a search for lower electronic states and Berry phases (95 atoms): 2,058 s on 8 vCPUs (AMD EPYC).", "PBEsol single points in our DFT code, with a search for lower electronic states and Berry phases (95 atoms): 499 s on 8 vCPUs (AMD EPYC).", "LDA single points in our DFT code, with a search for lower electronic states and Berry phases (95 atoms): 551 s on 8 vCPUs (AMD EPYC)."]}